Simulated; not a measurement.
{"step": "SiICH2CHCH2* → SiCH2CHCH2* + I*", "face": "NiSi₂(111)", "about": "Part of a network of reactions for the thermal atomic layer deposition of NiSi2 on itself. The slab was cut from the crystal at rev-vdW-DF2's lattice (a = 5.437 Å), and is 10.9 Å thick, with its lowest 50% of atoms held and Si outermost. In rev-vdW-DF2 it had the lowest surface energy of 18 endings of 9 low-index faces that aren't polar, each in its smallest cell, at chemical potentials midway between those of the film's equilibria with its two neighbouring solids. In rev-vdW-DF2's tests of this slab with Cl, CO and an adatom, a finer k-mesh than the energies' moved an energy of adsorption by up to 0.02 eV (2.5%), a wider cell (where the site was the same) by 0.009 eV (1.1%), and more held layers by 0.01 eV (1.2%), where the percentages are of those energies' mean size.", "method": "Plane-wave PAW DFT in our DFT code. rev-vdW-DF2 made the structures and vibrations, from starts that learned potentials proposed, and r²SCAN+rVV10, optB88-vdW and RPBE are single points on those structures. optB88-vdW is close kin to rev-vdW-DF2, so their agreement shows little, and RPBE has no dispersion, so it binds large fragments too weakly. A star marks what is adsorbed. Each fragment is alone in its cell on a clean face, where a film that grows is crowded and rough. Energies are electronic, with no zero-point energy unless they say so. The slab is Ni36Si72, with its lowest 54 atoms held, in a cell of 1.15 nm² by 27.5 Å, with a dipole correction. Its k-mesh is 2×2 shifted for structures and 3×3 shifted for energies, which are extrapolated from a Gaussian smearing of 0.2 eV. Each energy had a search for lower electronic states. rev-vdW-DF2's also tested for a magnet, and the other methods have spin only where it found one. Wavenumbers are with the slab held still, so by the reduced mass the stretch of a bond to one of its atoms is too low, by up to about half where that atom is much the lighter. Reactants and products are each at their lowest found, and apart, from runs that aren't among those timed here. Atoms count as bonded within 1.22 times the sum of their covalent radii plus 0.1 Å, and hollows of different stacking aren't told apart.", "search": "The learned potential PET-MAD began 18 scans and 40 guesses with the bonds half made, and refined the lowest, which it also tried at 24 other places. Another learned potential climbed from 32 copies of the lowest tops. DFT tried 1 of the lowest paths, and a lower one may exist. Moves between sites and conformers are taken to be faster than the step. One calculator jumped between all these structures, which is the likely cause of any warning on its trajectory's energy.", "known_errors": ["Against 15 barriers of small molecules on Ru, Rh, Ir and NiAl, derived from measurements (three are those of functionals that match molecular beams, one of them RPBE), the mean absolute error was 0.41 eV (46% of the mean size) in rev-vdW-DF2, 0.50 (55%) in r²SCAN+rVV10, 0.35 (39%) in optB88-vdW and 0.16 (18%) in RPBE. On average rev-vdW-DF2 put the 7 from the gas 0.56 eV (77%) too low, the 5 splittings on the surface 0.29 eV (31%) too low and the 3 recombinations 0.28 eV (22%) too high. In rev-vdW-DF2, 29 differences between them of over 0.2 eV (0.87 on average) were 58% off, and 86% had the right sign. So rev-vdW-DF2 missed our pass mark (0.2 eV and 25%, with differences under 50% off and 85% right in sign). RPBE met it. Trends between faces are barely tested. No measured case had a halogen, a precursor or a large ligand, or was on Mo or a silicide.", "A random 162 steps were searched again on PET-MAD alone, about three times as hard and from another seed. In rev-vdW-DF2 its top was over 0.1 eV lower (about 14% of a typical barrier) in 24, and that much higher in 11. Only 10 of the lower ones were converged saddles that lead to the products, and those were at most 0.5 eV lower.", "As a test of the program alone, VASP made r²SCAN+rVV10 single points on the same structures for 1099 steps of smaller fragments without spin. Its barriers differed from our DFT code's by a mean 0.004 eV (0.6% of their mean size), and by at most 0.03."], "outcome": "The top is a saddle that was converged on DFT's forces, with a negative curvature along its mode. DFT relaxations from its two sides gave the structures before and after it. Those could stop at 0.05 eV/Å, so either may be a shelf and no true minimum.", "top_above_the_reactants_eV": {"rev-vdW-DF2": 0.19, "r²SCAN+rVV10": 0.24, "optB88-vdW": 0.18, "RPBE": 0.21, "range": "0.06 eV, 29% of their mean size (0.06 eV without RPBE)"}, "reaction_energy_eV": {"rev-vdW-DF2": -0.02, "r²SCAN+rVV10": -0.05, "optB88-vdW": -0.05, "RPBE": -0.04, "range": "0.03 eV, of values near zero (0.03 eV without RPBE)", "signs": "too near zero to tell"}, "rates": {"about": "By transition-state theory, at kT/h over the highest in free energy of the top and the two sides, with no tunnelling, diffusion or count of equivalent paths. Where two fragments meet, a constant is per site, and is to be multiplied by both coverages. The adsorbate's atoms vibrate harmonically on a rigid slab, with imaginary modes and those under 50 cm⁻¹ raised to that, which understates the entropy of what is loosely bound.", "°C": [200, 300, 400], "forward": {"rev-vdW-DF2_zero_point_change_to_the_top_eV": -0.01, "rev-vdW-DF2_prefactor_over_the_top_at_300_°C_per_s": "2.0e+12", "log10_rate_constant_per_s": {"rev-vdW-DF2": [10.4, 10.7, 11.0], "r²SCAN+rVV10": [9.9, 10.3, 10.6], "optB88-vdW": [10.5, 10.8, 11.0], "RPBE": [10.2, 10.6, 10.8], "range": [0.6, 0.5, 0.4], "range_without_RPBE": [0.6, 0.5, 0.4]}}, "backward": {"rev-vdW-DF2_zero_point_change_to_the_top_eV": -0.01, "rev-vdW-DF2_prefactor_over_the_top_at_300_°C_per_s": "2.2e+12", "log10_rate_constant_per_s": {"rev-vdW-DF2": [10.2, 10.6, 10.8], "r²SCAN+rVV10": [9.4, 9.9, 10.3], "optB88-vdW": [10.0, 10.4, 10.7], "RPBE": [9.7, 10.2, 10.5], "range": [0.8, 0.7, 0.5], "range_without_RPBE": [0.8, 0.7, 0.5]}}}, "in_rev-vdW-DF2": {"apart": {"SiICH2CHCH2*": "C to 1 Si (×2); Si to 1 Ni and 2 Si", "SiCH2CHCH2*": "C to 1 Si (×2); Si to 1 Ni and 2 Si", "I*": "I to 1 Si"}, "along_the_path": {"before": {"eV_against_the_top_on_the_structures_mesh": -0.21, "parting_Si9–I10_Å": 2.54, "bonded": "C to 1 Si (×2); Si to 1 Ni and 2 Si"}, "top": {"eV_against_the_top_on_the_structures_mesh": 0.0, "parting_Si9–I10_Å": 3.06, "bonded": "C to 1 Si (×2); Si to 1 Ni and 2 Si; I to 1 Si"}, "after": {"eV_against_the_top_on_the_structures_mesh": -0.2, "parting_Si9–I10_Å": 4.18, "bonded": "C to 1 Si (×2); Si to 1 Ni and 2 Si; I to 1 Si"}}, "at_the_top": {"bonds_to_the_slab_Å": {"C1–Si(s)": [1.98], "C4–Si(s)": [1.99], "Si9–Si(s)": [2.36, 2.4], "Si9–Ni(s)": [2.39], "I10–Si(s)": [2.75]}, "own_bonds_Å": {"C1–C4": 1.57, "C4–C6": 1.55, "C6–Si9": 1.92, "Si9–I10": 3.06}, "bader_charge_e": -1.16, "bader_charges_e": {"C1": -0.58, "C4": -0.53, "C6": -0.64, "Si9": 0.83, "I10": -0.35}, "work_function_eV": {"clean": 4.74, "with_it": 4.43}, "d_band_centre_of_the_bonded_atoms_when_clean_eV": -2.67, "largest_move_of_a_slab_atom_Å": 0.33, "wavenumbers_cm-1": "52i 39 80 130 146 193 251 281 302 364 462 562 632 661 720 832 955 1021 1074 1087 1146 1163 1237 1374 1384 2913 2923 2934 2971 2979", "structure_Å": "C1 0.00 0.00 1.86; H2 -0.39 0.75 2.57; H3 -0.31 -0.99 2.25; C4 1.57 0.09 1.85; H5 1.85 1.04 2.35; C6 2.27 -1.07 2.58; H7 3.29 -0.77 2.88; H8 1.73 -1.37 3.50; Si9 2.46 -2.58 1.40; I10 2.51 -5.36 2.68; Si(s) -1.04 0.24 0.19; Si(s) 2.37 0.30 0.04; Ni(s) 2.50 -1.88 -0.88; Si(s) 0.61 -3.11 0.05; Si(s) 4.42 -3.05 0.10; Si(s) 2.56 -6.33 0.10"}}, "run_times": ["a search for a fragment's poses with the learned potential PET-MAD (118 atoms): 823 s on 16 vCPUs (Intel Xeon).", "a search for a step's saddles with the learned potential PET-MAD (118 atoms): 1,164 s on 16 vCPUs (Intel Xeon).", "rev-vdW-DF2 search for a saddle and its ends in our DFT code, with the learned potential PET-MAD choosing the steps (118 atoms): 316 s on 16 vCPUs (AMD EPYC).", "rev-vdW-DF2 relaxation of a slab in our DFT code (108 atoms): 33 s on 16 vCPUs (AMD EPYC).", "rev-vdW-DF2 single point on a slab in our DFT code, with a search for lower electronic states, 3 runs (108 to 118 atoms): 26 to 368 s each on 16 vCPUs (AMD EPYC).", "r²SCAN+rVV10 single point on a slab in our DFT code, with a search for lower electronic states, 2 runs (108 to 118 atoms): 128 to 164 s each on 16 vCPUs (AMD EPYC).", "optB88-vdW single point on a slab in our DFT code, with a search for lower electronic states, 2 runs (108 to 118 atoms): 47 to 76 s each on 16 vCPUs (AMD EPYC).", "RPBE single point on a slab in our DFT code, with a search for lower electronic states, 2 runs (108 to 118 atoms): 45 s each on 16 vCPUs (AMD EPYC).", "searches for saddles and their ends with a learned potential, and not DFT (118 atoms): 8 s on one shared H100.", "rev-vdW-DF2 force constants of an adsorbate by finite differences in our DFT code, 2 runs (118 atoms): 494 to 1,387 s each on 16 vCPUs (AMD EPYC, Intel Xeon)."]}